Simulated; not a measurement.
{"formula": "CsRb3K4Br8", "space_group": "R-3m", "property": "refractive index and optical absorption", "method": {"name": "r²SCAN+rVV10 by independent particles, moved to HSE06's gap, without excitons, local fields, phonons or spin–orbit coupling", "program": "dft", "known_error": "In our tests on 54 crystals with direct gaps over 1.2 eV, it missed the refractive index measured below the gap by 3% on average, while Abbe numbers were about a quarter too high, and absorption near the edge was often only half the measured."}, "notes": ["The onsets rest on HSE06's gap, which is too narrow in such halides, and leave out excitons, which lower a real edge and so take back part of that error. In our tests on five, that gap lay from 1.5 eV under the measured edge of absorption to 0.3 above it.", "The remaining notes are on the crystal's structure and ground state.", "The gap of a halide in r²SCAN+rVV10 is typically 25 to 35% too narrow, by our tests."], "caution": "Some of these results are doubtful; see the notes after them.", "values": {"refractive_index_at_long_wavelengths": 1.61, "electronic_permittivity": 2.59, "refractive_index_at_589_nm": 1.63, "birefringence_at_long_wavelengths": 0.002, "birefringence_at_589_nm": 0.002, "abbe_number": 38, "onset_of_direct_absorption_at_1_per_μm_eV": 5.57, "onset_above_band_gap_eV": 0.02, "onset_of_direct_absorption_at_10_per_μm_eV": 6.36, "direct_absorption_at_589_nm_per_μm": 0, "efficiency_of_an_ideal_solar_cell_0.5_μm_thick_by_direct_absorption_percent": 0.0}, "structure": {"cell": {"a": 9.514, "c": 23.474}, "sites": [["Cs", "3a", 0, 0, 0], ["Rb", "9e", 0.5, 0, 0], ["K", "3b", 0, 0, 0.5], ["K", "9d", 0.5, 0, 0.5], ["Br", "6c", 0, 0, 0.2458], ["Br", "18h", 0.1631, 0.8369, 0.5772]], "relaxed_in": "r²SCAN+rVV10", "starting_structure": "a calculated one from the Alexandria database"}, "ground_state": {"method": "r²SCAN+rVV10", "program": "dft", "energy_above_hull_meV_per_atom": 14, "magnetic_order": "none"}, "notes_on_the_results": {"notes": ["Every transition is moved up by 0.66 eV, which makes the least direct gap 5.55 eV, as in HSE06. That is also its band gap. The calculated cell is nearly 4 copies of a smaller one, whose bands it folds together, so the least direct gap here may be an indirect gap of that smaller cell.", "The transition across r²SCAN+rVV10's least direct gap, at Γ in this cell's folded zone, is allowed: its Kane energy 2|p|²/m is 6.60 eV, as a mean over polarisations. That is summed over the 3 transitions within about 0.03 eV of the lowest.", "The polarisations' onsets lie close together: their spread, from where one reaches 1 per μm to where all do, is 0.01 eV.", "Up to 13 eV, the mean ε₂, smoothed by 0.1 eV, has peaks of 3.9 at 8.2 eV and 4.3 at 10.6 eV.", "Spin–orbit coupling, which is left out, narrows the band gap by 0.17 eV, and may move the onsets by as much."]}, "run_times": {"this_property": ["HSE06 single point (16 atoms, 2×2×2 k-mesh): 7 s on 16 vCPUs (AMD EPYC).", "r²SCAN+rVV10 single point with independent-particle optics (16 atoms, 3×3×3 k-mesh, 167 bands, k·p interpolation between the k-points): 51 s on 4 vCPUs (AMD EPYC).", "r²SCAN+rVV10 single point with independent-particle optics (16 atoms, 3×3×3 k-mesh, 1 k-point for the optics, 55 empty bands): 25 s on 4 vCPUs (AMD EPYC).", "Together these used 6.9 vCPU-minutes."]}}